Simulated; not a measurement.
{"title": "A matched pair for the selective deposition of Mo: Mo(NtBu)₂(NMe₂)₂, with SiMe₂(NMe₂)₂ as the inhibitor, on TiN(100) and on SiO₂", "precursor": "Mo(NtBu)₂(NMe₂)₂ [bis(tert-butylimido)bis(dimethylamido)molybdenum]", "inhibitor": "SiMe₂(NMe₂)₂ [bis(dimethylamino)dimethylsilane]", "co-reactant": "H₂ [hydrogen]", "series": ["Selective deposition: each precursor, after SiMe₂(NMe₂)₂ [bis(dimethylamino)dimethylsilane], on two surfaces. The first is bare TiN(100), and the second is amorphous SiO₂ with 4.1 OH per nm²", "Selective deposition: Mo(NtBu)₂(NMe₂)₂ [bis(tert-butylimido)bis(dimethylamido)molybdenum], after each inhibitor, on two surfaces. The first is bare TiN(100), and the second is amorphous SiO₂ with 4.1 OH per nm²"], "method": "Plane-wave PAW DFT, on periodic slabs. Learned potentials quenched any glass and proposed the poses and paths, and r²SCAN+rVV10 refined the lowest, so it gives the structures, bond lengths and charges. The other functionals' energies are single points on those structures, with hybrids only where the slab has a gap. A lower pose or path may exist, and only a few sorts of first reaction were searched. On a layer those were up to three sorts at what is left of the surface, and one attack on the inhibitor.", "known_errors": "Such calculations failed our test of whether they predict a measured selectivity. A kinetic rule, which we fixed beforehand, turned their energies into a call of growth on one surface, on the other, or with no selectivity. It was right for 22 of 50 published cases (44%), where always saying “no selectivity” is right for 25. Of the 25 selective cases it got 6 and had 3 backwards, and it called 9 of the other 25 selective. Where all the functionals agreed it was right for 19 of 38. On 24 further cases it got 11, as does that same guess. This tests the slabs, the energies and that rule together, and says nothing of any one energy's accuracy. The simpler comparisons of rates that are given here weren't tested themselves, and neither they nor the methods' agreement should be read as a forecast of whether or where a film grows. Each surface is one small, ideal patch, which is taken to stay as it is. A rate is that of the most reactive site that was found, however scarce, so a face with few such sites can seem as reactive as one with many. Steps, grain boundaries, dirt, later reactions, the precursor's decomposition in the gas and the growth of nuclei are left out, so a ratio of first steps' rates isn't a film's selectivity. This method's transition states missed our check against measurements: r²SCAN+rVV10 put 18 of 19, mostly of small molecules on silicon and metals, lower against the gas than experiments do, and was off by 0.38 eV on average (76% of their mean size, or 3.7 decades in a rate at 250 °C), and rev-vdW-DF2 by 0.30 eV (59%). A second check judged r²SCAN+rVV10's mean errors by pass marks that we fixed beforehand. Its measurements are mostly of small molecules, and its desorptions mostly of weakly bound ones, near 200 K. The 55 free-energy barriers to desorption from metals were 22% off, mostly too high, which passes, but is no better than guessing one value for all (rev-vdW-DF2 was 30% off, mostly too low, and misses). Without Au and Ag r²SCAN+rVV10's error is 32%, which would miss. The 31 on bare oxides and graphite were 18% off, which passes (rev-vdW-DF2 was 29% off, and misses). The 20 prefactors of desorption were 1.5 decades off, mostly too high, which only just passes, but is no better than guessing one value for all. The 16 free-energy barriers to a first reaction on metals were 26% off, mostly too low, which misses (rev-vdW-DF2 was 26% off, mostly too low, and misses). The 14 free-energy barriers to a layer's decomposition on metals were 51% off, mostly too high, which misses, and is no better than guessing one value for all (rev-vdW-DF2 was 50% off, and misses). The worst was four times too high, in a perfect layer that left its fragments no free site, and 3 more layers gave no value. The 10 chances that a precursor reacts at a collision were 4.2 decades off, too high in 8, which misses, and is no better than guessing one value for all (rev-vdW-DF2 was 4.0 decades off, too high in 8, and misses). About half of those references are our estimates from the dose that saturates a face, whereas the calculation is for its best site. The 12 chances that H₂ or CH₄ reacts at a collision with a metal were 1.6 decades off, too high in 12, which passes (rev-vdW-DF2 was 1.0 decades off, too high in 10, and passes). The 43 full layers' densities were 27% off, which misses. On metals the outcome was right for 42 of 43 molecules that react on heating, and 18 of 27 that leave whole, which misses. Another 5 of its slowest cases hadn't ended. No rate was checked for a precursor of Mo, Ru or Hf, on a native oxide, or for any precursor on a layer. The SiO₂ slab isn't in its lowest form. The values here count from the slab as it was prepared, unless they say otherwise.", "definitions": "Energies are electronic ones, in eV, with no zero-point term. A binding energy, a top and a reaction energy count from the surface and the molecule apart, and are negative where they lie lower. A reaction's top is its highest saddle, or what stands in for one, and its products may lie higher still. Its barrier is that top above the whole molecule's bound state, as it's given. No barrier was searched between that state and the gas or a path's start, so the desorption barrier is taken as the binding's size. A reaction's values are those of the site where its path was followed, and its product may lie lower at another. A table of the fastest reaction's rates takes each method's own fastest at each temperature. But on a layer each reaction's way in from the gas was followed too, and gives the top where it's the harder step. A layer's loss counts from the intact layer, with any co-reactant apart. It's that of one of the better-held molecules, so a weaker one may go sooner, and the last ones later. A method that has no value for it is given r²SCAN+rVV10's in the fates. Those and the uptakes are a freshly dosed layer's, before any co-reactant. A star marks what is bound to the surface, and ·H a molecule or ligand that has taken up a hydrogen.", "rates": {"about": "Rates are by transition-state theory, from each named method's energies on r²SCAN+rVV10's structures, with a value for each temperature. The spread is the range of the methods' logarithms. rev-vdW-DF2 and optB88-vdW are close kin, so their agreement shows little. Gases are ideal, with their translation, rigid rotation, symmetry number and spin. Calculated vibrations are r²SCAN+rVV10's harmonic ones, of the whole molecule and of the surface's light atoms that it engages. A small imaginary one counts as real, and any under 50 cm⁻¹ is raised to that. Estimated vibrations come from a rule of ours, which turns a gas's rigid motions into soft vibrations and is fitted to calculated ones, so their prefactors are only typical ones. On 919 calculated states, most of them outside that fit, it misses the free energy's thermal part by 12% on average (about 13-fold in a rate at 280 °C), and by far more with bulky ligands, so it's shifted to match a like calculated state where there is one. For a bulky precursor that is bonded or reacting on an insulator's layer, that shift instead comes from fits of ours to how tightly its structure is held, made on about 4,000 calculated states. With each face left out in turn, they miss those states' thermal part by 5% on average (about threefold in a rate at 250 °C). They're less sure in the most crowded states, and at a top that is no saddle. On a conductor's layer the same fits are used, and are less sure, since they were made on insulators. They're corrected there by half of their mean miss on the clean face, for that precursor or else for others. Every site is taken to cover 0.2 nm², to match the calculated one, to ignore its neighbours and to trap each molecule that strikes it while it's empty. Desorption follows from that by detailed balance. “At once” marks a constant over kT/h, about 10¹³ s⁻¹, where this theory fails and no spread is given. A reaction's rate is how fast an unreacted site is converted for good, if that were its only reaction. A product can fall back until its by-product leaves, or until a further step uses it up, which is assumed to take a second. Only the time that a site spends unreacted is counted, so a rate can exceed that step's. A reaction with no barrier, whose product lies below the bound molecule, is taken straight from the gas, with no wait as that molecule, so its rate is an upper limit. A layer's group that leaves as a molecule counts as lost only once it's in the gas. An H atom that splits off an arriving molecule on a metal is assumed not to return. The rate includes the wait for a molecule, so it can't exceed the collisions, and methods that all reach that limit may still differ on the barrier. Tunnelling, other conformers and a weakly bound molecule's free gliding are left out, so the spread isn't the whole error. These are single steps on an ideal face, and not rates of growth.", "celsius": [150, 250, 350], "pressures_Pa": {"precursor": 10, "inhibitor": 100, "co-reactant": 100}}, "surfaces": {"TiN(100)": {"is": "bare TiN(100)", "work_function_eV": {"r²SCAN+rVV10": 2.78}}, "SiO₂": {"is": "amorphous SiO₂ with 4.1 OH per nm²", "note": "This is one patch of 1.5 nm² of one glass, whose sites differ from each other and from other patches'. It has strained small rings, and hollows about 5 Å deep.", "slab's_band_edges_from_the_vacuum_eV": {"r²SCAN+rVV10": {"highest_filled": -8.15, "lowest_empty": -1.93}, "HSE06-D3(BJ)": {"highest_filled": -9.09, "lowest_empty": -1.75}}}}, "precursor_on_the_clean_surfaces": {"TiN(100)": {"whole_molecule": {"held_by": "4 bonds between its N and the face's Ti and 1 bond between its Mo and the face's N", "shortest_distances_Å": {"its N to the face's Ti": 1.93, "its Mo to the face's N": 2.06}, "its_most_stretched_bond": "Mo–N, by 16%", "bader_charge_of_the_bound_molecule_e": -1.49, "binding_energy_eV": {"r²SCAN+rVV10": -4.38, "rev-vdW-DF2": -3.51, "optB88-vdW": -3.94, "spread": "0.87 eV (20%)"}, "vibrations": "calculated", "desorption": {"log10_prefactor_per_second_at_250_C": 24.7, "log10_rate_constant_per_second": {"r²SCAN+rVV10": [-26.5, -16.7, -10.1], "rev-vdW-DF2": [-16.2, -8.3, -3.0], "optB88-vdW": [-21.3, -12.5, -6.5], "spread": [10.3, 8.4, 7.1]}}}, "fastest_reaction_by_r²SCAN+rVV10_at_250_C": {"equation": "Mo(NtBu)₂(NMe₂)₂ → Mo(NtBu)₂(NMe₂)* + NMe₂*", "doubts": ["Some of these results are doubtful; see the notes after them."], "sort": "scission of its Mo–NMe₂ bond", "lengths_at_its_top_Å": {"Mo–N, parting": 3.7}, "bader_charge_of_the_gas's_atoms_at_its_end_e": -1.53, "reaction_energy_eV": {"r²SCAN+rVV10": -4.17, "rev-vdW-DF2": -3.3, "optB88-vdW": -3.75, "spread": "0.87 eV (21%)"}, "vibrations": "calculated", "log10_prefactor_per_second_at_250_C": 13.6, "notes_on_the_results": {"doubts": ["By r²SCAN+rVV10 at 250 °C its product mostly falls back, so its rate rests on the assumed further step, and would be higher if that is quicker."]}}, "other_reactions": [{"equation": "Mo(NtBu)₂(NMe₂)₂ → C₁₂H₂₉MoN₄* + H*, by C–H scission, with the H going to the face's N", "doubts": ["Some of these results are doubtful; see the notes after them."], "r²SCAN+rVV10": {"reaction_energy_eV": -2.49}, "notes_on_the_results": {"doubts": ["At 250 °C its product mostly falls back.", "Its product is only a shoulder just past the saddle, and no settled form of it was found."]}}]}, "SiO₂": {"whole_molecule": {"held_by": "2 hydrogen bonds between its N and the face's H", "shortest_distances_Å": {"its N to the face's H": 1.77}, "bader_charge_of_the_bound_molecule_e": 0.15, "binding_energy_eV": {"r²SCAN+rVV10": -1.36, "rev-vdW-DF2": -1.24, "optB88-vdW": -1.6, "HSE06-D3(BJ)": -1.43, "ωB97M-V": -1.3, "spread": "0.36 eV (26%)"}, "vibrations": "calculated", "desorption": {"log10_prefactor_per_second_at_250_C": 21.2, "log10_rate_constant_per_second": {"r²SCAN+rVV10": [6.0, 8.9, 10.9], "rev-vdW-DF2": [7.5, 10.1, 11.9], "optB88-vdW": [3.1, 6.6, 8.9], "HSE06-D3(BJ)": [5.2, 8.3, 10.3], "ωB97M-V": [6.7, 9.5, 11.4], "spread": [4.4, 3.5, 3.0]}}}, "fastest_reaction_by_r²SCAN+rVV10_at_250_C": {"equation": "O–H* + Mo(NtBu)₂(NMe₂)₂ → O–Mo(NtBu)₂(NMe₂)* + HNMe₂", "doubts": ["Some of these results are doubtful; see the notes after them."], "sort": "exchange of its NMe₂ with the face's O–H", "reaction_energy_with_the_by_product_in_the_gas_eV": {"r²SCAN+rVV10": -1.48, "rev-vdW-DF2": -1.34, "optB88-vdW": -1.65, "HSE06-D3(BJ)": -1.62, "ωB97M-V": -1.53, "spread": "0.31 eV (21%)"}, "desorption_barrier_of_the_by_product_eV": {"r²SCAN+rVV10": 0.76, "rev-vdW-DF2": 0.64, "optB88-vdW": 0.73, "HSE06-D3(BJ)": 0.6, "ωB97M-V": 0.75, "spread": "0.16 eV (21%)"}, "vibrations": "calculated", "notes_on_the_results": {"doubts": ["No barrier was found on the path to its product, so its rate is an upper limit."]}}, "other_reactions": [{"equation": "O–H* + Mo(NtBu)₂(NMe₂)₂ → O–Mo(NtBu)(NHtBu)(NMe₂)₂*", "doubts": ["Some of these results are doubtful; see the notes after them."], "r²SCAN+rVV10": {"reaction_energy_eV": -1.75}, "notes_on_the_results": {"doubts": ["At 250 °C its product mostly falls back.", "Another proposed path, which might be lower, came to nothing in DFT."]}}]}}, "inhibitor_on_the_clean_surfaces": {"TiN(100)": {"cell": "1.16 nm², 104 atoms before the gas, 3×3 k-points and 510 eV", "whole_molecule": {"held_by": "2 bonds between its N and the face's Ti", "shortest_distances_Å": {"its N to the face's Ti": 2.5}, "its_most_stretched_bond": "Si–N, by 4%", "bader_charge_of_the_bound_molecule_e": -0.07, "binding_energy_eV": {"r²SCAN+rVV10": -1.43, "rev-vdW-DF2": -1.17, "optB88-vdW": -1.4, "spread": "0.26 eV (18%)"}, "vibrations": "calculated", "desorption": {"log10_prefactor_per_second_at_250_C": 20.5, "log10_rate_constant_per_second": {"r²SCAN+rVV10": [4.8, 7.8, 9.8], "rev-vdW-DF2": [7.9, 10.3, 11.9], "optB88-vdW": [5.2, 8.2, 10.1], "spread": [3.1, 2.5, 2.1]}}}, "fastest_reaction_by_r²SCAN+rVV10_at_250_C": {"equation": "SiMe₂(NMe₂)₂ → SiMe₂(NMe₂)* + NMe₂*", "doubts": ["Some of these results are doubtful; see the notes after them."], "sort": "scission of its Si–NMe₂ bond", "lengths_at_its_top_Å": {"Si–N, parting": 2.28}, "bader_charge_of_the_gas's_atoms_at_its_end_e": 0.17, "reaction_energy_eV": {"r²SCAN+rVV10": -1.52, "rev-vdW-DF2": -1.19, "optB88-vdW": -1.42, "spread": "0.33 eV (22%)"}, "vibrations": "calculated", "log10_prefactor_per_second_at_250_C": 11.1, "notes_on_the_results": {"doubts": ["Its reaction energy is that of a lower form of the product, to which no way was calculated."]}}, "other_reactions": [{"equation": "SiMe₂(NMe₂)₂ → C₆H₁₇N₂Si* + H*, by C–H scission, with the H going to the face's N", "r²SCAN+rVV10": {"reaction_energy_eV": -0.26}, "notes_on_the_results": {"doubts": ["At 250 °C its product mostly falls back."]}}, {"equation": "SiMe₂(NMe₂)₂ → C₆H₁₇N₂Si* + H*, by C–H scission, on the face's metal atoms", "r²SCAN+rVV10": {"reaction_energy_eV": -1.25}}]}, "SiO₂": {"whole_molecule": {"held_by": "2 hydrogen bonds between its N and the face's H", "shortest_distances_Å": {"its N to the face's H": 1.6}, "bader_charge_of_the_bound_molecule_e": 0.17, "binding_energy_eV": {"r²SCAN+rVV10": -1.3, "rev-vdW-DF2": -1.23, "optB88-vdW": -1.45, "HSE06-D3(BJ)": -1.28, "ωB97M-V": -1.21, "spread": "0.24 eV (18%)"}, "vibrations": "calculated", "desorption": {"log10_prefactor_per_second_at_250_C": 20.2, "log10_rate_constant_per_second": {"r²SCAN+rVV10": [5.7, 8.5, 10.3], "rev-vdW-DF2": [6.5, 9.1, 10.9], "optB88-vdW": [3.9, 7.0, 9.1], "HSE06-D3(BJ)": [5.9, 8.6, 10.4], "ωB97M-V": [6.7, 9.3, 11.0], "spread": [2.8, 2.3, 1.9]}}}, "fastest_reaction_by_r²SCAN+rVV10_at_250_C": {"equation": "O–H* + SiMe₂(NMe₂)₂ → O–SiMe₂(NMe₂)* + HNMe₂", "sort": "exchange of its NMe₂ with the face's O–H", "lengths_at_its_top_Å": {"O–H, parting": 1.95, "H–N, forming": 1.02, "Si–O, forming": 2.2}, "desorption_barrier_of_the_by_product_eV": {"r²SCAN+rVV10": 0.41, "rev-vdW-DF2": 0.37, "optB88-vdW": 0.54, "HSE06-D3(BJ)": 0.41, "ωB97M-V": 0.45, "spread": "0.17 eV (41%)"}, "vibrations": "calculated", "log10_prefactor_per_second_at_250_C": 11.3}}}, "inhibitor_layers": {"TiN(100)": {"form": "a layer of SiC₄H₁₂N and C₂H₆N from SiMe₂(NMe₂)₂, held by Si–N and N–Ti bonds (SiMe₂(NMe₂)₂ → SiC₄H₁₂N* + C₂H₆N*)", "molecules_in_the_cell": 2, "molecules_per_nm2": 1.1, "height_Å": 4.0, "bonds_to_the_face_of_its_largest_fragment": {"Si–N": {"for_each_molecule": 1.0, "mean_Å": 1.73}, "N–Ti": {"for_each_molecule": 1.0, "mean_Å": 2.36}}, "share_of_the_face_hidden_from_above": 0.72, "widest_opening_from_above_Å": 2.9, "widest_opening_with_one_missing_Å": 9.0, "energy_of_adding_the_first_eV": {"r²SCAN+rVV10": -1.53, "rev-vdW-DF2": -1.19, "optB88-vdW": -1.41, "spread": "0.34 eV (22%)"}, "loss_by_heat": {"equation": "C₄H₁₂NSi* → CH₃* + C₃H₉NSi*", "doubts": ["Only the scission of one of each molecule's Si–C bonds was searched. Its other bonds may part far sooner.", "Some of these results are doubtful; see the notes after them."], "reaction_energy_eV": {"r²SCAN+rVV10": 1.44, "rev-vdW-DF2": 1.49, "optB88-vdW": 1.44, "spread": "0.05 eV (3%)"}, "vibrations": "calculated and estimated", "log10_rate_of_crossing_its_top_per_molecule_per_second": {"r²SCAN+rVV10": [-7.1, -3.3, -0.7], "rev-vdW-DF2": [-7.4, -3.5, -0.9], "optB88-vdW": [-7.6, -3.6, -1.0], "spread": [0.5, 0.3, 0.3]}, "notes_on_the_results": {"doubts": ["By r²SCAN+rVV10 at 250 °C its product mostly falls back, so its rate of crossing is an upper limit on its decomposing by this path.", "In C₄H₁₂NSi* → CH₃* + C₃H₉NSi* nothing was followed to the gas. Its products lie where the path ended, which may be far above their lowest places. So the molecule may decompose nearly as fast as it crosses that top."]}}, "loss_by_H₂": {"equation": "C₄H₁₂NSi* + H₂ → C₄H₁₃NSi + H*", "reaction_energy_with_the_by_product_in_the_gas_eV": {"r²SCAN+rVV10": 2.09, "rev-vdW-DF2": 1.86, "optB88-vdW": 2.05, "spread": "0.23 eV (11%)"}, "vibrations": "calculated", "log10_rate_per_molecule_per_second": {"r²SCAN+rVV10": [-24.6, -19.1, -15.4], "rev-vdW-DF2": [-23.7, -18.4, -14.8], "optB88-vdW": [-23.7, -18.4, -14.8], "spread": [0.9, 0.7, 0.6]}, "notes_on_the_results": {"doubts": ["Bonds other than its own changed too, and the energies include that."]}}}, "SiO₂": {"form": "a layer of SiC₄H₁₂N from SiMe₂(NMe₂)₂, held by Si–O bonds, in place of some of the face's H (SiMe₂(NMe₂)₂ + H* → SiC₄H₁₂N* + C₂H₇N)", "molecules_in_the_cell": 3, "molecules_per_nm2": 2.1, "height_Å": 3.8, "bonds_to_the_face": {"Si–O": {"for_each_molecule": 1.0, "mean_Å": 1.68}}, "share_of_the_face_hidden_from_above": 0.74, "widest_opening_from_above_Å": 4.0, "widest_opening_with_one_missing_Å": 6.1, "face's_protons_left_in_the_cell": {"O–H": 3}, "energy_of_adding_the_first_eV": {"r²SCAN+rVV10": -1.47, "rev-vdW-DF2": -1.4, "optB88-vdW": -1.56, "HSE06-D3(BJ)": -1.49, "ωB97M-V": -1.41, "spread": "0.16 eV (11%)"}, "loss_by_heat": {"equation": "C₄H₁₂NOSi* + H* → C₄H₁₃NOSi", "doubts": ["Some of these results are doubtful; see the notes after them."], "reaction_energy_with_the_by_product_in_the_gas_eV": {"r²SCAN+rVV10": 2.52, "rev-vdW-DF2": 2.26, "optB88-vdW": 2.59, "HSE06-D3(BJ)": 2.54, "ωB97M-V": 2.56, "spread": "0.33 eV (13%)"}, "vibrations": "calculated", "log10_rate_per_molecule_per_second": {"r²SCAN+rVV10": [-11.2, -6.6, -3.4], "rev-vdW-DF2": [-9.2, -4.9, -2.0], "optB88-vdW": [-10.5, -5.7, -2.6], "HSE06-D3(BJ)": [-10.9, -6.3, -3.2], "ωB97M-V": [-10.9, -6.3, -3.2], "spread": [2.0, 1.7, 1.4]}, "notes_on_the_results": {"doubts": ["Another proposed path, which might be lower, came to nothing in DFT.", "A path with a saddle 0.22 eV lower was passed over, for its poorer product or its other stages.", "The layer is crowded, in that its weakest molecule gains 0.5 eV less than a lone one in r²SCAN+rVV10. Any one molecule's loss can relieve that, so a fast loss may only thin the layer."]}}, "loss_by_H₂": {"equation": "C₄H₁₂NSi* + H₂ → C₄H₁₃NSi + H*", "doubts": ["Some of these results are doubtful; see the notes after them."], "reaction_energy_with_the_by_product_in_the_gas_eV": {"r²SCAN+rVV10": 1.38, "rev-vdW-DF2": 1.21, "optB88-vdW": 1.52, "HSE06-D3(BJ)": 1.34, "ωB97M-V": 1.49, "spread": "0.31 eV (22%)"}, "vibrations": "calculated", "log10_rate_per_molecule_per_second": {"r²SCAN+rVV10": [-27.7, -21.8, -17.7], "rev-vdW-DF2": [-26.4, -20.7, -16.8], "optB88-vdW": [-27.9, -21.9, -17.8], "HSE06-D3(BJ)": [-27.3, -21.4, -17.4], "ωB97M-V": [-30.0, -23.6, -19.2], "spread": [3.6, 2.9, 2.4]}, "notes_on_the_results": {"doubts": ["The layer is crowded, in that its weakest molecule gains 0.5 eV less than a lone one in r²SCAN+rVV10. Any one molecule's loss can relieve that, so a fast loss may only thin the layer."]}}}}, "precursor_on_a_full_layer": {"TiN(100)": {"note": "These take the layer as given, though r²SCAN+rVV10 doesn't show it to stay at 350 °C.", "not_searched": ["The clean face's reaction Mo(NtBu)₂(NMe₂)₂ → C₁₂H₂₉MoN₄* + H*, by C–H scission, with the H going to the face's N wasn't searched here."], "whole_molecule": {"held_by": "no bond or hydrogen bond, going by distances", "shortest_distances_Å": {"its H to the face's Ti": 2.82}, "height_of_its_Mo_above_the_undisturbed_layer's_highest_heavy_atom_Å": 3.2, "bader_charge_of_the_bound_molecule_e": -0.02, "binding_energy_eV": {"r²SCAN+rVV10": -0.9, "rev-vdW-DF2": -0.71, "optB88-vdW": -1.08, "spread": "0.37 eV (41%)"}, "vibrations": "estimated", "desorption": {"log10_prefactor_per_second_at_250_C": 19.7, "log10_rate_constant_per_second": {"r²SCAN+rVV10": [10.3, 12.1, "at once"], "rev-vdW-DF2": [12.6, "at once", "at once"], "optB88-vdW": [8.2, 10.4, 11.9], "spread": [4.4, null, null]}}}, "fastest_reaction_by_r²SCAN+rVV10_at_250_C": {"equation": "Mo(NtBu)₂(NMe₂)₂ → Mo(NtBu)₂(NMe₂)* + NMe₂*", "doubts": ["Some of these results are doubtful; see the notes after them."], "sort": "scission of its Mo–NMe₂ bond", "lengths_at_its_top_Å": {"Mo–N, parting": 2.9}, "reaction_energy_eV": {"r²SCAN+rVV10": -0.2, "rev-vdW-DF2": 0.22, "optB88-vdW": -0.27, "spread": "0.49 eV (245%)"}, "vibrations": "estimated", "log10_prefactor_per_second_at_250_C": 11.5, "notes_on_the_results": {"doubts": ["By r²SCAN+rVV10 at 250 °C its product mostly falls back, so its rate rests on the assumed further step, and would be higher if that is quicker.", "Its product has a MoC₁₀H₂₄N₃ with no bond to the face or the layer. Whether that would stay wasn't calculated."]}}, "other_reactions": [{"equation": "[C₄H₁₂NSi]* + Mo(NtBu)₂(NMe₂)₂ → NMe₂* + [C₄H₁₂NSi]Mo(NtBu)₂(NMe₂)*, where the inhibitor's group is in square brackets", "doubts": ["Some of these results are doubtful; see the notes after them."], "r²SCAN+rVV10": {"reaction_energy_eV": 1.0}, "notes_on_the_results": {"doubts": ["At 250 °C its product mostly falls back.", "Other bonds changed too, or an inhibitor was pushed up, and the energies include that.", "The single point of the reaction's top lies 0.09 eV below the run that made its structure, so the two are probably in different electronic states."]}}]}, "SiO₂": {"not_searched": ["The clean face's reaction O–H* + Mo(NtBu)₂(NMe₂)₂ → O–Mo(NtBu)(NHtBu)(NMe₂)₂* wasn't searched here."], "whole_molecule": {"held_by": "no bond or hydrogen bond, going by distances", "shortest_distances_Å": {"its C to an inhibitor's H": 2.69}, "height_of_its_Mo_above_the_undisturbed_layer's_highest_heavy_atom_Å": 2.2, "bader_charge_of_the_bound_molecule_e": 0.01, "binding_energy_eV": {"r²SCAN+rVV10": -0.79, "rev-vdW-DF2": -0.73, "optB88-vdW": -1.14, "HSE06-D3(BJ)": -0.87, "ωB97M-V": -0.9, "spread": "0.41 eV (52%)"}, "vibrations": "estimated", "desorption": {"log10_rate_constant_per_second": {"r²SCAN+rVV10": [11.6, "at once", "at once"], "rev-vdW-DF2": [12.4, "at once", "at once"], "optB88-vdW": [7.4, 9.8, 11.4], "HSE06-D3(BJ)": [10.7, 12.5, "at once"], "ωB97M-V": [10.4, 12.2, "at once"], "spread": [5.0, null, null]}}}}}, "precursor_on_a_layer_with_one_molecule_missing": {"TiN(100)": {"note": "These take the layer as given, though r²SCAN+rVV10 doesn't show it to stay at 350 °C.", "not_searched": ["No further reaction was searched, since in the learned potential the precursor reacts freely with the face itself."], "whole_molecule": {"held_by": "bonding of its N to the face's Ti and bonding of its Mo to the face's N", "shortest_distances_Å": {"its N to the face's Ti": 1.93}, "height_of_its_Mo_above_the_undisturbed_layer's_highest_heavy_atom_Å": -0.7, "bader_charge_of_the_bound_molecule_e": -1.19, "binding_energy_eV": {"r²SCAN+rVV10": -3.6, "rev-vdW-DF2": -2.89, "optB88-vdW": -3.39, "spread": "0.71 eV (20%)"}, "vibrations": "estimated", "desorption": {"log10_prefactor_per_second_at_250_C": 25.2, "log10_rate_constant_per_second": {"r²SCAN+rVV10": [-16.7, -8.7, -3.3], "rev-vdW-DF2": [-8.3, -1.9, 2.5], "optB88-vdW": [-14.2, -6.6, -1.5], "spread": [8.4, 6.8, 5.8]}}}, "fastest_reaction_by_r²SCAN+rVV10_at_250_C": {"equation": "Mo(NtBu)₂(NMe₂)₂ → Mo(NtBu)₂(NMe₂)* + NMe₂*", "doubts": ["Some of these results are doubtful; see the notes after them."], "sort": "scission of its Mo–NMe₂ bond", "lengths_at_its_top_Å": {"Mo–N, parting": 2.56}, "reaction_energy_eV": {"r²SCAN+rVV10": -3.47, "rev-vdW-DF2": -2.69, "optB88-vdW": -3.23, "spread": "0.78 eV (22%)"}, "vibrations": "estimated", "log10_prefactor_per_second_at_250_C": 14.1, "notes_on_the_results": {"doubts": ["Its saddle wasn't followed down to the reactants and the products."]}}}, "SiO₂": {"not_searched": ["The clean face's reaction O–H* + Mo(NtBu)₂(NMe₂)₂ → O–Mo(NtBu)(NHtBu)(NMe₂)₂* wasn't searched here."], "whole_molecule": {"held_by": "no bond or hydrogen bond, going by distances", "shortest_distances_Å": {"its H to an inhibitor's H": 2.17}, "height_of_its_Mo_above_the_undisturbed_layer's_highest_heavy_atom_Å": 1.0, "bader_charge_of_the_bound_molecule_e": 0.01, "binding_energy_eV": {"r²SCAN+rVV10": -0.89, "rev-vdW-DF2": -0.82, "optB88-vdW": -1.27, "HSE06-D3(BJ)": -1.0, "ωB97M-V": -1.0, "spread": "0.45 eV (51%)"}, "vibrations": "estimated", "desorption": {"log10_prefactor_per_second_at_250_C": 19.7, "log10_rate_constant_per_second": {"r²SCAN+rVV10": [10.5, 12.3, "at once"], "rev-vdW-DF2": [11.3, 12.9, "at once"], "optB88-vdW": [5.9, 8.6, 10.3], "HSE06-D3(BJ)": [9.2, 11.2, 12.5], "ωB97M-V": [9.2, 11.2, 12.5], "spread": [5.4, 4.3, null]}}}, "other_reactions": [{"equation": "O–[C₄H₁₂NSi]* + Mo(NtBu)₂(NMe₂)₂ → O–Mo(NtBu)₂(NMe₂)* + [C₄H₁₂NSi]NMe₂, where the inhibitor's group is in square brackets", "r²SCAN+rVV10": {"reaction_energy_with_the_by_product_in_the_gas_eV": 0.49}, "notes_on_the_results": {"doubts": ["The search met a form of the layer that lies 0.30 eV below the one that it was given, and its energies count from that."]}}], "notes_on_the_results": {"doubts": ["The search met a form of the layer that lies 0.30 eV below the one that it was given, and its energies count from that."]}}}, "comparison": {"about": "These are calculated steps on ideal slabs, and no forecast of whether or where a film grows, even where the methods agree. A rule that we built on such steps called 22 of 50 published cases of selective deposition rightly (44%), where always saying “no selectivity” gets 25. What follows comes from the same states as the rates above. The precursor's uptake is how often an empty site gains it for at least a second. Where the bound molecule stays that long, every collision is assumed to count, less any that a calculated saddle before that state turns back. Otherwise it's the collisions times the chance of its likeliest reaction that leaves its central atom there. It has a range where a product can fall back or carry that atom off, or where the whole molecule, if it ignored its neighbours, would fill most sites but leaves within a second, as the further step that uses that state up takes a second or no time. Where r²SCAN+rVV10 has a by-product leave within that second, its calculated exit is the further step, and gives no range. By our own criterion the inhibitor stays where a lone molecule takes the layer's form within 100 s at 100 Pa, and then can't return to the gas within a second. A form that loses an H to a metal, or an acidic one to a bare metallic nitride's N or a metal's adsorbed O (whose hop to the metal is assumed), stays instead unless it's over 0.2 eV uphill in free energy, with that H adsorbed or gone as H₂ at 0.1 Pa, and always where we lack the H's energy. The layer is then taken to be complete, unless heat removes one of its molecules, or takes one over the top of a scission on a metal (other than a β hydrogen's), within a second, which may only thin it, and the precursor then has no rate. Nor has it where a form that wouldn't last crosses such a top, or loses one of two fragments other than H, sooner than it returns to the gas. Otherwise, where no form stays the surface is taken to be clean, though a few molecules may still break there, and where only another form does, whose layer wasn't calculated, the precursor has no rate. A layer is full by our own cut-off on what a further molecule gains, and a missing molecule's site is as it was before the inhibitor came. Further bonds, cross-links and reactions of a molecule's leftover ligands are left out, and only a few sorts of loss were searched. A form that has given off a by-product is assumed not to return, though on a hydroxylated oxide it might, by taking a neighbouring OH's proton.", "the_inhibitor's_fate": {"TiN(100)": {"note": "These leave out a possible way of decomposing, which wasn't searched.", "r²SCAN+rVV10": ["stays", "stays", "doesn't stay"], "rev-vdW-DF2": ["reacts too slowly to stay", "doesn't stay", "doesn't stay"], "optB88-vdW": ["stays", "stays", "doesn't stay"]}, "SiO₂": {"r²SCAN+rVV10": ["stays", "stays", "stays"], "rev-vdW-DF2": ["stays", "stays", "stays"], "optB88-vdW": ["stays", "stays", "stays"], "HSE06-D3(BJ)": ["stays", "stays", "stays"], "ωB97M-V": ["stays", "stays", "stays"]}}, "log10_of_the_precursor's_uptake_on_TiN(100)_over_that_on_SiO₂": {"without the inhibitor": {"r²SCAN+rVV10": [0.0, 0.0, 0.0], "rev-vdW-DF2": [0.0, 0.0, 0.0], "optB88-vdW": [0.0, 0.0, 0.0], "spread": [0.0, 0.0, 0.0]}}, "at_250_C": {"the inhibitor": "By r²SCAN+rVV10, on TiN(100) the inhibitor stays, and on SiO₂ it stays. On TiN(100) the layer may decompose far sooner than calculated, by a scission that wasn't searched. On TiN(100) each of its molecules keeps a reactive group on its Si, whose further reactions are left out. On SiO₂ one more molecule would still lower the free energy, by up to 0.5 eV, so a real layer may be denser, and may block better. On SiO₂ each of its molecules keeps a reactive group on its Si, whose further reactions are left out. By rev-vdW-DF2, on TiN(100) it doesn't stay.", "without the inhibitor": "By r²SCAN+rVV10, on TiN(100) the precursor binds by 4.4 eV and stays, and is assumed to be taken up at every collision, which is an upper limit, as any barrier on its way in is left out. On SiO₂ the precursor is taken up by reacting (O–H* + Mo(NtBu)₂(NMe₂)₂ → O–Mo(NtBu)₂(NMe₂)* + HNMe₂), at about 10^4 s⁻¹. On SiO₂ DFT didn't search for a barrier on the way to that path's start, so the rate may be too high. Its calculated uptake is within tenfold on the two by all 3 methods. It's over 1 s⁻¹ on both by all 3 methods."}}, "run_times": {"about": "Measured hours of all the calculations that this pair draws on, most of which other records share. A card is a GPU.", "programs": ["dft", "dft", "PET-MAD-S 1.6.0", "simple-dftd3 1.7"], "r²SCAN+rVV10": {"core_hours": 2665.83}, "rev-vdW-DF2": {"core_hours": 184.38}, "optB88-vdW": {"core_hours": 162.38}, "HSE06-D3(BJ)": {"core_hours": 18.2, "card_hours": 0.14}, "ωB97M-V": {"core_hours": 81.91, "card_hours": 0.28}, "searches, and other runs": {"core_hours": 914.0, "card_hours": 0.29}}}